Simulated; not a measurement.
{"property": "XPS core-level shifts at a defect", "host": "4H-SiC", "formula": "SiC", "space_group": "P6_3mc", "defect": "N on a site of C next to Si on a site of C", "symbol": "N_C–Si_C(+1)", "charge": 1, "series": ["Core-level shifts of N in 4H-SiC", "Core-level shifts of the host's atoms around a guest on a site of C next to Si on a site of C in 4H-SiC"], "method": "Every value is calculated by DFT, and not measured, in the plane-wave PAW program VASP 6.6.1. The cell has 160 sites, on a lattice from r²SCAN in our DFT code, with one mean-value k-point, a cutoff of 410 eV and the PAW files C, N and Si_GW. The start is the lowest state of this charge in an earlier search of many sites, shapes and spins, in r²SCAN and HSE06. Its relaxation is in the meta-GGA r²SCAN, as a closed shell. That state's bonds, charges and core levels are used to choose at most three atoms, within 5.5 Å of the defect. On that structure, r²SCAN, the screened hybrid HSE06 and the GGA PBEsol give each one's binding energy as the difference of two total energies (ΔSCF), without and with a whole core hole. Its electron leaves the cell, the valence electrons relax, and the atoms and the other core electrons are held. The hole has no spin, and there is no spin–orbit coupling. Such an energy holds a constant of the PAW file, so only its shift is given, from a reference in the same supercell. Our own code aligns each cell with the perfect one by its far atoms' core levels, and takes out the potential of a charged defect's images, as Kumagai and Oba's point charges (Phys. Rev. B 89, 195205) in the crystal's calculated static permittivity. Bader charges are from critic2, with the smooth valence density summed in the whole density's basins, so they can differ from all-electron ones. The warm-ups start from neutral atoms' density, which in a charged cell draws a harmless warning from VASP's mixer (BRMIX).", "definitions": "A positive shift is to a higher binding energy. It's that between two peaks of one sample, with one Fermi level, in the limit of few defects. A defect that moves the Fermi level also moves all the peaks together, which isn't counted. A charged defect's own potential is counted, with no screening by free carriers or by a nearby defect of the other sign. The initial-state part is from the Kohn–Sham core level in the ground state, and the screening part is the rest, which is negative where the electrons screen the hole better than at the reference. The final state is the one that an SCF with a closed shell reached, and there are no satellites, widths or intensities. Few atoms lie beside a dilute defect, so a shift doesn't show that its peak could be seen. A small v is a vacancy.", "lab_check": "This method missed its lab check, whose mark was a mean miss of 25%. On 36 shifts of a host's atom with one or two known bonds changed, r²SCAN's mean miss was 0.63 eV, or 56% of the measured shifts' mean size (59% in HSE06 and 52% in PBEsol). Of the 34 that were measured at 0.3 eV or more, it gave 33 the right sign and 1 almost no shift, but it gave the smaller shift of Si–H in silicon the wrong sign. All are lines of O, C, Si, Ge or As, so no metal's line was checked, and none was measured at a lone defect in a bulk crystal. They are of the same bond at a surface, at an interface or in a film, where its strain, screening and charge differ. Our shift was too large in 13 of the 14 where our defect was charged (mostly O–H), and too small in 15 of the 22 where it was neutral. On 6 shifts between two forms of a guest, mostly in heavily doped or implanted samples, r²SCAN's mean miss was 2.55 eV (89%), with every sign right. Most of that miss is from two shifts in SiO₂ between forms of opposite charge, which it made about 2.5 times too large.", "known_error": "In our tests in r²SCAN, a cell about twice as large moved 35 shifts at 16 charged defects by a mean 0.02 eV (1.5% of their mean size) and at most 0.08, and 12 shifts at 6 neutral ones by a mean 0.04 eV (6%) and at most 0.15, at a deep defect in silicon. A cutoff of 600 eV with harder PAW files for the light elements moved 20 shifts by a mean 0.01 eV (0.7%). Like atoms' core levels in the perfect cells differ by up to 0.04 eV, and mostly by under 0.01, so a shift of under 0.1 eV means little. Searching 61 defects again, with three times the random moves, found a lower state at 7 of their 183 stable charges (4%).", "notes": ["In our tests on a few gas molecules, the frozen core of this PAW file for Si made Si 2p shifts about 10% larger than all-electron ΔSCF's in PySCF with bonds to F or Cl, and about 20% with bonds to O."], "lines": [{"line": "N 1s", "atom": "N2", "which": "the defect's own N", "neighbours_in_r²SCAN": "4 Si at 1.88 to 1.92 Å", "against": "the line of N_C(+1) in the same crystal", "shift_eV": {"r²SCAN": -0.06, "HSE06": -0.05, "PBEsol": -0.06}, "agreement_between_methods": "The three methods agree that it's within 0.1 eV of zero. They span 0.01 eV.", "parts_in_r²SCAN_eV": {"initial_state": -0.04, "screening": -0.02}, "alignment_and_images_included_in_r²SCAN_eV": 0.05, "reference_sites_in_r²SCAN": [{"neighbours": "4 Si at 1.91 to 1.92 Å", "Bader_charge_e": -2.29}]}, {"line": "Si 2p", "atom": "Si1", "which": "part of the defect itself, on no site of Si's own or sharing one", "neighbours_in_r²SCAN": "4 Si at 2.14 to 2.16 Å", "against": "the mean line of Si's sites in the perfect crystal", "shift_eV": {"r²SCAN": -2.68, "HSE06": -2.64, "PBEsol": -2.39}, "agreement_between_methods": "The three methods agree on the sign. They span 0.29 eV, or 11% of their mean size.", "parts_in_r²SCAN_eV": {"initial_state": -2.4, "screening": -0.28}, "alignment_and_images_included_in_r²SCAN_eV": 0.39, "reference_sites_in_r²SCAN": [{"share": 0.5, "neighbours": "4 C at 1.88 to 1.89 Å", "Bader_charge_e": 2.74, "shift_from_the_mean_eV": -0.02}, {"share": 0.5, "neighbours": "4 C at 1.89 to 1.90 Å", "Bader_charge_e": 2.73, "shift_from_the_mean_eV": 0.02}]}, {"line": "C 1s", "atom": "C12", "which": "of the C at and around the defect, the one with the largest initial-state shift, which is on or near a site of its own, 3.0 Å from the nearest part of the defect", "neighbours_in_r²SCAN": "4 Si at 1.88 to 1.91 Å", "against": "the line of C on the same kind of site in the perfect crystal", "shift_eV": {"r²SCAN": 0.56, "HSE06": 0.58, "PBEsol": 0.55}, "shift_from_the_mean_line_of_all_its_sites_eV": {"r²SCAN": 0.59, "HSE06": 0.6, "PBEsol": 0.58}, "agreement_between_methods": "The three methods agree on the sign. They span 0.03 eV, or 5% of their mean size.", "parts_in_r²SCAN_eV": {"initial_state": 0.6, "screening": -0.04}, "alignment_and_images_included_in_r²SCAN_eV": 0.37, "reference_sites_in_r²SCAN": [{"share": 0.5, "neighbours": "4 Si at 1.88 to 1.90 Å", "Bader_charge_e": -2.73, "shift_from_the_mean_eV": -0.03}, {"is_this_atom's": true, "share": 0.5, "neighbours": "4 Si at 1.89 Å", "Bader_charge_e": -2.73, "shift_from_the_mean_eV": 0.03}]}], "structure_in_r²SCAN": {"shape": "One Si lies on a 4-fold site of C, with 4 Si at 2.14 to 2.16 Å. One N lies on a 4-fold site of C, with 4 Si at 1.88 to 1.92 Å. Those two atoms are 3.15 Å apart. The site of C that holds Si is of kind 2 of 2, which has 4 Si at 1.89 Å in the perfect crystal. The site of C that holds N is of kind 1 of 2, which has 4 Si at 1.88 to 1.90 Å in the perfect crystal.", "largest_force_eV_per_Å": 0.02, "triplet_above_the_closed_shell_at_this_structure_and_k_point_eV": 2.77, "nearest_and_most_shifted_atoms": {"columns": "atom, x, y and z (Å from the defect's middle), and initial-state shift (eV; C 1s, N 1s and Si 2p) from its own site in the perfect crystal, or for one of the defect's own atoms from its reference", "rows": ["Si1 0.781 -0.450 1.291 -2.40", "N2 -0.780 0.451 -1.291 -0.04", "Si3 -0.766 0.442 -3.167 +0.95", "Si4 0.806 -0.463 -0.853 +0.54", "Si5 -2.310 -0.472 -0.581 +1.11", "Si6 -0.744 2.236 -0.577 +1.11", "Si7 0.806 1.562 2.034 -0.23", "Si8 -0.954 -1.476 2.032 -0.20", "Si9 2.543 -1.461 2.016 -0.25", "C10 -0.743 2.209 -3.726 +0.45", "C11 -2.286 -0.460 -3.728 +0.46", "C12 0.792 -0.454 -3.712 +0.60", "C13 -3.806 0.436 -1.209 +0.48", "C14 -2.276 3.081 -1.209 +0.48", "C15 -2.266 -2.222 -1.209 +0.53", "C16 0.794 3.072 -1.203 +0.52"]}, "references": {"N_C(+1)": "One N lies on a 4-fold site of C, with 4 Si at 1.91 to 1.92 Å. The site of C that holds N is of kind 1 of 2, which has 4 Si at 1.88 to 1.90 Å in the perfect crystal."}, "primitive_cell_Å": ["3.0779 0.0000 0.0000", "-1.5390 2.6655 0.0000", "0.0000 0.0000 10.0772"], "supercell_matrix": [[0, 4, 0], [2, -1, -1], [-5, -2, 0]], "nearest_image_Å": 12.3}, "run_times": ["r²SCAN relaxation in VASP, with core levels and a triplet's single point, 2 runs (160 atoms): 338 to 408 s each on 16 vCPUs (AMD EPYC).", "r²SCAN relaxation of the perfect cell in VASP, with core levels and Bader charges (160 atoms): 369 s on 16 vCPUs (AMD EPYC).", "r²SCAN single point in VASP, and its Bader charges in critic2, 3 runs (160 atoms): 179 to 254 s each on 16 vCPUs (AMD EPYC).", "r²SCAN single points without a core hole and with each, in VASP, from a semilocal warm-up, 4 runs (160 atoms): 234 to 814 s each on 16 vCPUs (AMD EPYC, Intel Xeon).", "HSE06 single point without a core hole, in VASP, from a semilocal warm-up, 3 runs (160 atoms): 501 to 729 s each on 16 vCPUs (AMD EPYC).", "HSE06 single point with a core hole, in VASP, from a semilocal warm-up, 8 runs (160 atoms): 355 to 755 s each on 16 vCPUs (AMD EPYC).", "PBEsol single points without a core hole and with each, in VASP, from a semilocal warm-up, 4 runs (160 atoms): 180 to 390 s each on 16 vCPUs (AMD EPYC, Intel Xeon).", "PBEsol single point without a core hole, in VASP, from a semilocal warm-up (160 atoms): 72 s on 16 vCPUs (AMD EPYC)."]}